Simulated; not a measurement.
{"formula": "BaCuInP2", "space_group": "C2/m", "property": "elastic stiffness", "method": {"name": "r²SCAN, from the stresses under strains of about 1% with the atoms relaxed, at 0 K", "program": "dft", "known_error": "In our tests of r²SCAN on semiconductors and insulators without moments, the bulk modulus was typically 6% from the measured one (167 crystals), and the shear modulus 4%, mostly too high (57)."}, "notes": ["The constants are the independent ones, in Voigt's notation, with x along a and y in the plane of a and b."], "caution": "Some of these results are doubtful; see the notes after them.", "structure": {"cell": {"a": 12.909, "b": 4.181, "c": 9.153, "beta": 98.58}, "sites": [["Ba", "4i", 0.164, 0, 0.1852], ["Cu", "4i", 0.1696, 0, 0.5686], ["In", "4i", 0.4481, 0, 0.315], ["P", "4i", 0.1292, 0, 0.8271], ["P", "4i", 0.3601, 0, 0.5631]], "relaxed_in": "r²SCAN", "starting_structure": "a calculated one from the Alexandria database"}, "values": {"bulk_modulus_GPa": null, "shear_modulus_GPa": null, "young_modulus_GPa": null, "poisson_ratio": null, "elastically_stable": false, "elastic_constants_GPa": {"C11": 79.1, "C12": 22.4, "C13": 35.2, "C22": 116, "C23": 35.9, "C33": 98.1, "C44": -1.5, "C55": 24.2, "C66": 26.7, "C15": 4.7, "C25": 1.3, "C35": -5.6, "C46": 1.3}, "density_g_per_cm3": 5.13}, "ground_state": {"method": "r²SCAN", "program": "dft", "energy_above_hull_meV_per_atom": 63, "magnetic_order": "none"}, "notes_on_the_results": {"notes": ["The crystal is mechanically unstable, and has no moduli: the strain ε₄ lowers its energy. That strain's stiffness is so near zero that a small error could reverse this.", "The remaining notes are on the crystal's structure and ground state.", "In r²SCAN, a gap as narrow as this crystal's is often half the real one, or less."]}, "run_times": {"this_property": ["r²SCAN relaxation in a fixed cell for the elastic constants, 9 runs (10 atoms, 225 k-points): from 16 s (3 steps) to 47 s (6 steps) on 16 vCPUs (AMD EPYC), summing to 4.2 min.", "r²SCAN single point for the elastic constants (10 atoms, 225 k-points): 12 s on 4 vCPUs (AMD EPYC).", "Together these used 68 vCPU-minutes."]}}